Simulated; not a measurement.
{"formula": "MgNi2RuC", "space_group": "P4/mmm", "property": "Bader charges", "method": {"name": "r²SCAN, with Bader's analysis of the density", "program": "our DFT code", "known_error": "In our tests on over 100 crystals, our DFT code's and VASP's mean charges of an element differed by 0.01 e in the median, and by about 0.3 e at most, in perchlorates, where our DFT code's match a calculation with all the electrons."}, "notes": ["A Bader charge is not an oxidation state: in a salt it's usually smaller, and in an alloy it also counts how the atoms share the space.", "Our own script averages the atoms' charges, and gives any maximum of the density on a bond between two like atoms of a non-metal or metalloid to those atoms.", "Electrons between the atoms, as in an electride, count as an atom's unless the density has a maximum there."], "values": {"mean_charges_e": {"Mg": 1.6, "Ni": -0.05, "Ru": -0.42, "C": -1.08}, "mean_basin_volumes_Å3": {"Mg": 5.3, "Ni": 13.0, "Ru": 18.4, "C": 8.0}}, "structure": {"cell": {"a": 3.807, "c": 3.976}, "sites": [["Mg", "1a", 0, 0, 0], ["Ni", "2e", 0, 0.5, 0.5], ["Ru", "1c", 0.5, 0.5, 0], ["C", "1d", 0.5, 0.5, 0.5]], "relaxed_in": "r²SCAN", "starting_structure": "a calculated one from the Alexandria database"}, "ground_state": {"method": "r²SCAN", "program": "our DFT code", "energy_above_hull_meV_per_atom": 11, "magnetic_order": "none"}, "run_times": {"this_property": ["Our DFT code, r²SCAN single point with Bader charges (5 atoms, 1,458 k-points): 17 s on 4 vCPUs (AMD EPYC)."]}}